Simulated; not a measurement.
{"formula": "Y2SiBr2", "space_group": "P-3m1", "property": "Bader charges", "method": {"name": "r²SCAN+rVV10, with Bader's analysis of the density", "program": "our DFT code", "known_error": "In our tests on over 100 crystals, our DFT code's and VASP's mean charges of an element differed by 0.01 e in the median, and by about 0.3 e at most, in perchlorates, where our DFT code's match a calculation with all the electrons."}, "notes": ["A Bader charge is not an oxidation state: in a salt it's usually smaller, and in an alloy it also counts how the atoms share the space.", "Our own script averages the atoms' charges, and gives any maximum of the density on a bond between two like atoms of a non-metal or metalloid to those atoms."], "caution": "The crystal's structure or ground state is in some doubt; see the notes after the results.", "values": {"mean_charges_e": {"Y": 1.81, "Si": -2.1, "Br": -0.76}, "mean_basin_volumes_Å3": {"Y": 16.0, "Si": 34.3, "Br": 38.1}}, "structure": {"cell": {"a": 4.103, "c": 9.821}, "sites": [["Y", "2d", "1/3", "2/3", 0.162], ["Si", "1a", 0, 0, 0], ["Br", "2d", "1/3", "2/3", 0.6593]], "relaxed_in": "r²SCAN+rVV10", "starting_structure": "a calculated one from the Alexandria database"}, "ground_state": {"method": "r²SCAN+rVV10", "program": "our DFT code", "energy_above_hull_meV_per_atom": 0, "magnetic_order": "none"}, "notes_on_the_results": {"notes": ["The remaining notes are on the crystal's structure and ground state.", "In r²SCAN+rVV10, a gap as narrow as this crystal's is often half the real one, or less."]}, "run_times": {"this_property": ["Our DFT code, r²SCAN+rVV10 single point with Bader charges (5 atoms, 243 k-points): 12 s on 4 vCPUs (Intel Xeon)."]}}